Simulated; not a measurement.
{"formula": "TaIrZn2", "space_group": "Pmmn", "property": "optical response and colour of a metal", "method": {"name": "r²SCAN", "program": "dft", "known_error": "In our tests on 21 metals, its reflectance near 633 nm missed the measured one by 4 percentage points in the median, but by 19 to 28 in copper, TiN and AuAl₂, and in an earlier test by 38 in VN."}, "notes": ["The spectrum is that of independent particles, without local fields or spin–orbit coupling. The free electrons' damping isn't calculated, but taken as 0.1 eV. The transitions between bands are smeared by 0.1 eV, and their lifetimes, which would smooth peaks and dips, are left out.", "A reflectance is a flat surface's at normal incidence, and the colour is that of its mirror reflection in daylight. They and ε are means over polarisations. The film is free-standing and has that mean ε, and the sunlight is AM1.5G. The sphere is far smaller than the wavelength, and a value for a range is a mean over photon energy.", "The lowest plasmon is taken as the first energy at which ε₁ rises through zero with an ε₂ under 2, or under 5 if that zero is sharp. The strongest peak of energy loss can lie far higher. Over 8 eV ε₁ often grazes zero, so the plasmon can be many eV wide, and another zero could have counted. Its energy hasn't been tested against measurement."], "values": {"unscreened_plasma_energy_of_free_electrons_eV": 3.5, "least_unscreened_plasma_energy_over_polarisations_eV": 3.18, "polarisation_of_plasmon_and_onset": "along c", "lowest_plasmon_eV": 15.13, "interband_onset_eV": null, "reflectance_percent": {"450 nm": 45, "550 nm": 53, "633 nm": 55, "650 nm": 55}, "permittivity_at_633_nm": {"ε1": 5.5, "ε2": 23}, "interband_ε2": {"0.5 eV": 24, "0.75 eV": 24, "1 eV": 22, "1.25 eV": 20, "1.5 eV": 23, "2 eV": 22, "3 eV": 15, "5 eV": 14}, "colour_CIELAB": {"L*": 78, "a*": -1, "b*": 7, "C*": 7}, "sunlight_absorbed_by_an_opaque_piece_percent": 48, "daylight_through_a_10_nm_film_percent": 22, "width_of_hyperbolic_range_eV": 0.0, "absorption_of_a_small_sphere_in_water_um2_per_um3": {"400 to 700 nm": 12, "700 to 1350 nm": 3.9}, "mean_interband_ε2_from_800_to_2500_nm": 22}, "structure": {"origin_choice": 2, "cell": {"a": 4.253, "b": 5.362, "c": 5.355}, "sites": [["Ta", "2a", 0.25, 0.25, 0.0717], ["Ir", "2b", 0.25, 0.75, 0.1987], ["Zn", "4e", 0.25, 0.5089, 0.6291]], "relaxed_in": "r²SCAN", "starting_structure": "a calculated one from the Alexandria database"}, "ground_state": {"method": "r²SCAN", "program": "dft", "energy_above_hull_meV_per_atom": 54, "magnetic_order": "none"}, "notes_on_the_results": {"notes": ["The free electrons' plasma energy is 3.50 eV (3.3 along a, 3.2 along b and 4.0 along c). The plasmon is given for light polarised along c, where the crystal conducts best. That polarisation's ε₁ first rises through zero at 0.91 eV, but with an ε₂ of 27 that is too damped to count as a plasmon. The lowest zero that is sharp, or has little loss, is the plasmon at 15.13 eV.", "Up to 8 eV, the mean ε₂ of the transitions between bands has a local peak of 27 at 1.7 eV. For light polarised along c, the ε₂ of the transitions between bands is already over 1 at 0.3 eV, the lowest energy that is looked at, so no onset is given. A clear window, in which it stays under 1 just above the plasmon, is looked for only where the plasmon lies under 5 eV.", "At 633 nm, by axis, ε is 21 + 18i along a, 1.6 + 20i along b and −6.0 + 31i along c. Depending on the polarisation, it reflects 49% along a, 52% along b and 64% along c, a contrast of 15 points.", "The absorption of a small sphere of it in water has no strong, clear peak between 0.5 and 5 eV, but rises to 35 μm² per μm³ by 5 eV. The sphere's plasmon needs ε₁ near −3.5 and a small ε₂.", "From 3.99 eV to 5.42 eV, ε₁ is negative for one polarisation and positive for another, and that is the widest of several such stretches. But to count as hyperbolic it has to be larger in size than ε₂ in both, and no such range is 0.05 eV wide. Within that stretch it comes nearest at 4.64 eV, where ε is −0.63 + 15i along a, 6.5 + 16i along b and −2.7 + 12i along c."]}, "run_times": {"this_property": ["r²SCAN single point with independent-particle optics (8 atoms, 490 k-points, 245-point k-mesh for the optics, 114 bands, k·p interpolation between the k-points): 51 s on 4 vCPUs (AMD EPYC)."]}}